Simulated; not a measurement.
{"material": "amorphous SiO₂/largely crystalline HfO₂ with an oxide layer of 50% In and 50% Nb", "family": "dipole layers between amorphous silica and largely crystalline hafnia", "design": {"dopant": "Nb", "codopant": "In", "share": 50}, "added_cations_1e14_per_cm2": {"In": 3.63, "Nb": 3.63}, "method": "Learned potentials made this structure. NEP89 quenched the two films, and PET-MAD relaxed them, and then, with every mass set to 25 u, melted the middle of the stack at 5000 K, held it at 3200 K for 4.5 ps, cooled it to 1400 K in 9 ps and then to 100 K, and relaxed it. r²SCAN at 500 eV (PAW, Γ point, dipole correction) then relaxed it for up to 12 steps, towards 0.12 eV/Å. Atoms tagged 0 stayed where the potentials put them, and those tagged 2 moved as one body. The undoped stacks' and crystalline oxides' values were calculated beforehand in the DFT code, with the same PAW files. A threshold shift is the vacuum step of a blank, which is the same stack with a layer of HfO₂, less this stack's.", "check_against_measurements": "This method missed its check: for six elements, differences between mean shifts were 0.32 V off, where 0.25 was allowed and predicting no change gives 0.44. That supports a large change's direction, and not its size. The other quantities are unchecked. No measured shift was compared for In. No measured shift was compared for Nb.", "limits": "There is no silicon channel, gate metal or fixed charge, and the layer was put at the interface by hand. The potentials have no explicit long-range electrostatics. PET-MAD's energies favour large dipoles more than r²SCAN's do, so it probably exaggerates differences between layers. The slab's free faces can set its gap. The melt's height is fixed by an assumed volume for each oxide, which the added thickness mostly repeats.", "note": "This is one small glass. Its step scatters from glass to glass by 0.6 to 1.2 V, depending on the layer, so only the mean of many is a prediction. A state's shares are as the DFT code divides it among the atoms, and another division would give other shares.", "zero_of_the_shifts": "The blank only adds HfO₂ to HfO₂, which should shift nothing, yet its vacuum step lies 0.26 ± 0.05 V from that of the stack with no layer, for an unknown cause. So the zero of these shifts is unsure by about that much, and those from the blank were mostly more negative than the measured ones. This layer's mean shift is negative from the blank and positive from the stack with no layer, so the calculation doesn't show which way it moves a threshold.", "threshold_shift_of_all_cells_V": {"mean": -0.036, "standard_error": 0.068, "cells": 126, "mean_from_the_stack_with_no_layer": 0.229}, "r2SCAN": {"vacuum_step_hafnia_less_silica_eV": -2.108, "slab_gap_eV": 2.017, "highest_filled_state_shares": {"Si": 0.03, "O": 0.95, "Hf": 0.0, "In": 0.01, "Nb": 0.0}, "lowest_empty_state_shares": {"Si": 0.02, "O": 0.33, "Hf": 0.02, "In": 0.01, "Nb": 0.63}, "threshold_shift_V": 0.948, "largest_force_left_eV_per_angstrom": 0.06, "dopants": {"In": {"effective_coordination_number": 4.66, "oxygen_bond_angstrom": 2.106, "share_of_its_oxygens_on_Si": 0.42, "share_of_its_oxygens_on_Hf": 0.32}, "Nb": {"effective_coordination_number": 4.7, "oxygen_bond_angstrom": 1.919, "share_of_its_oxygens_on_Si": 0.35, "share_of_its_oxygens_on_Hf": 0.45}}, "Si_O_Si_bridges": 41, "oxygens_on_one_Si": 14, "O_O_bonds": 0}, "structure_from_the_learned_potentials": {"cell_angstrom": [10.5, 10.5, 30.0], "elements": "Si Si O O Si O Si O Si Si O O O O O O Si O O Si O O Si O O O O O Si O O O O Si O O Si Si O O Si O Si Si O O Si Si O O O O O O Si O O O O O O O Si O O Si O Si Si O O Si O O O O O O Hf O Hf O O O Hf O O O O O O O Hf O O Hf O O O Hf O Hf Hf Hf Hf O Hf O Hf Hf O Hf O O O O O Hf O O Hf Hf O O Hf Hf O O O O O O O O O Hf Hf O O O Hf O Hf Hf In O O O Nb O In O O Nb In O O Nb O O O O In O O Nb O O", "tags": "010100001110000111011110010011111110011000011100010101100011100111101110222111122111211111221222111121221221211221212112212121111211122211211112111111111111111111111111", "positions_angstrom": [[4.026, 0.804, 6.346], [8.654, 0.503, 13.951], [7.85, 9.579, 5.5], [7.809, 6.7, 10.204], [6.425, 9.243, 6.258], [7.815, 1.216, 8.714], [9.622, 6.257, 6.175], [5.628, 2.714, 8.993], [4.438, 8.108, 11.16], [2.713, 2.617, 11.033], [2.737, 7.917, 11.134], [0.784, 2.546, 5.655], [5.471, 4.987, 5.706], [0.204, 5.222, 5.475], [9.85, 6.064, 7.794], [5.267, 7.534, 9.854], [6.886, 2.062, 9.744], [0.675, 10.033, 11.401], [6.724, 6.075, 7.767], [6.452, 6.429, 9.412], [9.78, 1.655, 10.848], [3.57, 3.862, 10.361], [9.366, 3.234, 10.725], [9.876, 7.841, 5.828], [8.093, 5.905, 5.666], [4.598, 9.719, 11.031], [2.8, 4.302, 5.594], [1.184, 4.244, 7.668], [5.788, 0.513, 14.78], [6.312, 1.191, 11.004], [1.679, 5.974, 9.437], [2.122, 1.782, 9.75], [7.828, 3.259, 10.242], [4.751, 4.04, 9.259], [5.722, 5.088, 9.948], [3.598, 0.368, 7.88], [8.024, 10.09, 8.624], [1.37, 8.774, 10.563], [4.923, 7.476, 12.556], [4.524, 2.376, 6.19], [1.084, 0.961, 5.958], [5.212, 10.276, 5.874], [9.383, 9.387, 6.07], [9.649, 0.053, 11.177], [5.643, 5.195, 15.433], [3.778, 1.64, 11.761], [1.238, 4.073, 6.056], [2.177, 0.593, 8.668], [4.113, 4.438, 7.847], [6.332, 7.606, 15.187], [6.049, 7.687, 5.859], [1.962, 9.601, 9.31], [2.629, 0.649, 5.478], [8.628, 9.8, 10.126], [0.083, 7.681, 16.106], [6.734, 9.429, 7.86], [9.28, 9.691, 7.675], [1.032, 0.646, 7.546], [8.934, 10.202, 12.608], [9.308, 3.874, 12.222], [1.718, 3.431, 11.983], [10.432, 10.447, 5.377], [4.257, 4.004, 6.29], [0.15, 7.756, 10.504], [10.178, 4.306, 9.82], [8.769, 3.457, 13.679], [2.554, 0.647, 15.795], [0.467, 5.274, 8.688], [4.995, 0.587, 11.754], [6.684, 7.922, 17.948], [5.279, 0.212, 13.303], [6.55, 6.152, 6.173], [5.474, 9.908, 23.811], [7.94, 8.488, 22.469], [2.924, 10.031, 23.924], [8.173, 1.973, 13.568], [9.864, 0.625, 14.975], [0.223, 1.293, 21.878], [1.196, 4.888, 14.25], [10.447, 10.059, 23.967], [9.776, 1.485, 23.614], [7.7, 2.808, 16.83], [0.153, 8.301, 21.85], [6.114, 4.792, 18.367], [9.543, 4.822, 23.482], [4.13, 7.048, 19.384], [1.073, 3.213, 20.268], [6.66, 6.662, 20.273], [8.903, 4.479, 18.971], [0.156, 5.055, 21.819], [3.035, 6.689, 23.852], [7.964, 4.637, 22.298], [4.756, 5.132, 19.787], [0.539, 3.148, 23.761], [8.409, 6.514, 23.942], [6.695, 10.093, 22.241], [7.471, 4.334, 14.051], [9.911, 3.711, 14.825], [5.342, 5.181, 21.816], [0.18, 8.56, 19.558], [5.504, 1.432, 22.006], [5.538, 8.492, 19.666], [4.179, 8.371, 23.363], [1.869, 3.144, 22.235], [2.406, 3.325, 17.435], [2.692, 8.398, 21.948], [1.58, 10.094, 22.318], [8.386, 6.788, 13.544], [4.231, 1.185, 23.615], [7.995, 0.785, 19.089], [9.5, 10.172, 19.926], [9.601, 8.164, 23.519], [0.349, 6.574, 23.823], [5.333, 8.489, 21.673], [2.769, 4.936, 22.008], [4.501, 2.47, 17.668], [5.756, 1.875, 24.623], [9.528, 3.465, 17.152], [1.541, 9.959, 20.303], [8.626, 3.094, 24.323], [6.905, 6.463, 22.425], [0.186, 5.08, 19.737], [8.014, 1.004, 22.894], [0.734, 4.542, 17.864], [4.298, 5.072, 23.517], [7.753, 6.071, 18.63], [0.404, 5.862, 12.607], [2.505, 1.517, 18.705], [1.431, 6.724, 20.01], [3.455, 3.149, 23.686], [3.249, 4.999, 18.323], [0.486, 10.18, 17.93], [6.956, 9.902, 20.263], [5.527, 6.901, 23.799], [2.709, 1.28, 22.094], [1.662, 6.598, 22.254], [5.892, 3.471, 16.547], [4.688, 10.274, 19.19], [5.987, 4.427, 24.303], [3.963, 3.408, 20.402], [0.696, 1.217, 19.616], [8.937, 8.121, 16.179], [4.727, 1.733, 19.884], [6.816, 2.942, 23.384], [9.282, 6.677, 11.6], [0.667, 7.501, 17.653], [0.384, 6.307, 15.369], [5.327, 9.99, 15.998], [0.803, 0.288, 16.187], [7.635, 10.405, 17.391], [2.085, 5.608, 11.381], [2.88, 5.602, 13.368], [9.35, 6.956, 19.545], [7.503, 6.017, 14.932], [3.776, 0.173, 17.368], [5.607, 2.027, 15.186], [0.612, 2.192, 16.833], [2.69, 6.984, 17.862], [6.595, 2.092, 19.595], [7.363, 10.344, 14.739], [0.811, 8.96, 15.481], [3.027, 8.756, 17.856], [4.377, 6.584, 14.352], [3.262, 6.76, 16.169], [2.402, 3.915, 15.598], [7.192, 8.909, 16.386], [8.318, 5.546, 16.607], [9.526, 2.029, 18.755]]}, "structure_after_r2SCAN": {"cell_angstrom": [10.5, 10.5, 30.0], "elements": "Si Si O O Si O Si O Si Si O O O O O O Si O O Si O O Si O O O O O Si O O O O Si O O Si Si O O Si O Si Si O O Si Si O O O O O O Si O O O O O O O Si O O Si O Si Si O O Si O O O O O O Hf O Hf O O O Hf O O O O O O O Hf O O Hf O O O Hf O Hf Hf Hf Hf O Hf O Hf Hf O Hf O O O O O Hf O O Hf Hf O O Hf Hf O O O O O O O O O Hf Hf O O O Hf O Hf Hf In O O O Nb O In O O Nb In O O Nb O O O O In O O Nb O O", "tags": "010100001110000111011110010011111110011000011100010101100011100111101110222111122111211111221222111121221221211221212112212121111211122211211112111111111111111111111111", "positions_angstrom": [[4.026, 0.804, 6.346], [8.608, 0.798, 13.827], [7.85, 9.579, 5.5], [7.737, 6.812, 10.156], [6.425, 9.243, 6.258], [7.815, 1.216, 8.714], [9.622, 6.257, 6.175], [5.628, 2.714, 8.993], [4.402, 8.18, 11.031], [2.675, 2.655, 10.987], [2.714, 7.959, 11.091], [0.784, 2.546, 5.655], [5.471, 4.987, 5.706], [0.204, 5.222, 5.475], [9.85, 6.064, 7.794], [5.187, 7.56, 9.732], [6.889, 2.068, 9.733], [0.664, 10.043, 11.381], [6.724, 6.075, 7.767], [6.403, 6.465, 9.366], [9.804, 1.731, 10.87], [3.557, 3.894, 10.335], [9.353, 3.293, 10.702], [9.876, 7.841, 5.828], [8.093, 5.905, 5.666], [4.554, 9.79, 10.91], [2.8, 4.302, 5.594], [1.184, 4.244, 7.668], [5.722, 0.776, 14.64], [6.315, 1.215, 11.003], [1.686, 6.008, 9.387], [2.091, 1.806, 9.72], [7.823, 3.275, 10.212], [4.763, 4.051, 9.25], [5.708, 5.12, 9.949], [3.598, 0.368, 7.88], [8.024, 10.09, 8.624], [1.348, 8.794, 10.515], [4.947, 7.581, 12.418], [4.524, 2.376, 6.19], [1.084, 0.961, 5.958], [5.212, 10.276, 5.874], [9.383, 9.387, 6.07], [9.66, 0.118, 11.156], [5.606, 5.535, 15.281], [3.749, 1.69, 11.704], [1.238, 4.073, 6.056], [2.177, 0.593, 8.668], [4.113, 4.438, 7.847], [6.337, 7.927, 14.958], [6.049, 7.687, 5.859], [1.978, 9.614, 9.294], [2.629, 0.649, 5.478], [8.63, 9.845, 10.138], [0.042, 8.017, 15.868], [6.734, 9.429, 7.86], [9.28, 9.691, 7.675], [1.032, 0.646, 7.546], [8.948, 10.359, 12.602], [9.252, 4.1, 12.121], [1.674, 3.472, 11.924], [10.432, 10.447, 5.377], [4.257, 4.004, 6.29], [0.114, 7.821, 10.346], [10.174, 4.334, 9.793], [8.695, 3.716, 13.576], [2.521, 0.994, 15.571], [0.467, 5.274, 8.688], [4.953, 0.633, 11.676], [6.604, 8.262, 17.728], [5.171, 0.272, 13.24], [6.55, 6.152, 6.173], [5.435, 10.345, 23.557], [7.9, 8.926, 22.215], [2.885, 10.469, 23.67], [8.099, 2.236, 13.378], [9.788, 1.039, 14.865], [0.189, 1.749, 21.629], [1.16, 5.131, 14.138], [10.408, 10.496, 23.713], [9.736, 1.922, 23.36], [7.652, 3.091, 16.664], [0.108, 8.714, 21.601], [6.066, 5.167, 18.136], [9.503, 5.26, 23.228], [4.094, 7.453, 19.163], [1.067, 3.641, 19.983], [6.626, 7.062, 20.041], [8.848, 4.866, 18.806], [0.128, 5.472, 21.564], [2.996, 7.126, 23.598], [7.924, 5.074, 22.044], [4.721, 5.536, 19.55], [0.5, 3.585, 23.507], [8.369, 6.952, 23.688], [6.656, 10.53, 21.987], [7.405, 4.577, 13.992], [9.857, 3.973, 14.706], [5.312, 5.59, 21.574], [0.137, 8.989, 19.308], [5.464, 1.87, 21.752], [5.5, 8.892, 19.434], [4.14, 8.808, 23.109], [1.829, 3.581, 21.981], [2.357, 3.705, 17.325], [2.652, 8.835, 21.694], [1.541, 10.532, 22.064], [8.43, 6.972, 13.364], [4.191, 1.622, 23.361], [7.947, 1.166, 18.844], [9.468, 10.604, 19.716], [9.562, 8.601, 23.265], [0.309, 7.012, 23.569], [5.3, 8.909, 21.434], [2.73, 5.374, 21.754], [4.468, 2.862, 17.467], [5.717, 2.312, 24.369], [9.466, 3.815, 16.988], [1.492, 10.382, 20.071], [8.587, 3.532, 24.069], [6.866, 6.9, 22.171], [0.133, 5.522, 19.483], [7.975, 1.442, 22.64], [0.653, 4.95, 17.625], [4.259, 5.509, 23.263], [7.706, 6.434, 18.408], [0.441, 5.984, 12.453], [2.51, 1.872, 18.524], [1.392, 7.167, 19.759], [3.416, 3.586, 23.432], [3.176, 5.415, 18.151], [0.45, 10.529, 17.72], [6.933, 10.285, 20.017], [5.488, 7.338, 23.545], [2.67, 1.717, 21.84], [1.623, 7.036, 22.0], [5.868, 3.786, 16.313], [4.656, 10.662, 18.987], [5.948, 4.865, 24.049], [3.922, 3.818, 20.17], [0.638, 1.631, 19.364], [8.882, 8.369, 15.924], [4.671, 2.138, 19.647], [6.777, 3.379, 23.13], [9.289, 6.726, 11.432], [0.618, 7.866, 17.415], [0.378, 6.643, 15.148], [5.314, 10.31, 15.916], [0.776, 0.644, 15.981], [7.769, 10.664, 17.184], [2.159, 5.616, 11.287], [2.894, 5.709, 13.255], [9.305, 7.376, 19.277], [7.488, 6.341, 14.755], [3.712, 0.544, 17.178], [5.548, 2.307, 14.979], [0.599, 2.528, 16.759], [2.636, 7.382, 17.674], [6.541, 2.467, 19.348], [7.307, 10.659, 14.599], [0.723, 9.33, 15.254], [2.93, 9.163, 17.671], [4.319, 6.822, 14.207], [3.201, 7.152, 15.976], [2.397, 4.204, 15.485], [7.164, 9.219, 16.183], [8.3, 5.839, 16.428], [9.447, 2.446, 18.595]]}, "run_times": ["melt and quench of 2 cells with the learned potential PET-MAD, 64 runs (168 atoms): 4,223 to 6,777 s each on 4 vCPUs (AMD EPYC).", "r²SCAN relaxation, 127 runs (168 atoms): 143 to 1,041 s each on 16 vCPUs (AMD EPYC, Intel Xeon).", "HSE06 single point, 4 runs (168 atoms): 606 to 761 s each on 16 vCPUs (AMD EPYC, Intel Xeon)."]}